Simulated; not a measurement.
{"reaction": "Se(vinyl)Cl → SeCl + vinyl", "what": "Loss of vinyl from chloro(vinyl)selenium as a radical, in the gas", "ligands": {"vinyl": "vinyl"}, "about": "Each species is calculated as one uncharged molecule in vacuum, in its lowest form found, whatever its form in a real solid, liquid or vapour. Molecules are chosen to fill series, and some have never been made.", "series": ["Loss of vinyl from M(vinyl)Cl as a radical, in the gas", "Loss of X from SeClX as a radical, in the gas", "Loss of vinyl from Se(vinyl)Z as a radical, in the gas"], "method": {"program": "The DFT code, in Gaussian basis sets, with all electrons and scalar relativity (X2C).", "structures": "Shapes, conformers and spins were searched with the learned potential OrbMol-v2. The lowest few of each spin were then relaxed in PBE0-D3(BJ), which also gave the harmonic vibrations. That used x2c-TZVPPall on C and H, and the energies' basis on other atoms.", "energies": "Single points on those structures, each with a search for lower electronic states, in x2c-TZVPPall (quadruple zeta from K on) with added diffuse functions, and with no counterpoise correction. Open shells are unrestricted, and so is a singlet where that lowers it. Each species has the spin that is lowest in ωB97M-V, which is the main method. ωB97M(2) is a double hybrid.", "CCSD(T)": "On restricted Hartree–Fock orbitals, in x2c-TZVPPall, plus MP2's change on going to x2c-QZVPPall with added diffuse functions. Hf to Hg instead have cc-pwCVTZ-PP and cc-pwCVQZ-PP, with core potentials. The valence is correlated, with any shells just under it, and the rest is frozen. It isn't extrapolated to a complete basis.", "thermal_terms": "An ideal gas at 1 bar, of rigid rotors with PBE0-D3(BJ)'s unscaled harmonic vibrations. The entropy of modes under about 100 cm⁻¹ is damped by Grimme's formula. Only one conformer counts, so entropies and free energies of floppy molecules are rough. All the methods share these terms, and the spin–orbit shift.", "charges_and_bond_orders": "Intrinsic charges and spin populations come from the DFT code's own form of intrinsic atomic orbitals, and bond orders are Wiberg–Mayer indices in similar orbitals.", "spin_orbit_coupling": "Only degenerate radicals' first-order lowering is counted, from their PBE0 orbitals, or for a free atom from the DFT code's built-in PBE atom."}, "check_against_measurements": "This reaction counts as unchecked, as the check had too few cases like it. On 36 measured main-group bond enthalpies (nearly all to H, halogens or alkyls, and none of them to Ga or In), ωB97M-V is off by a mean of 10 kJ/mol (3.1%), and passes the marks that were set beforehand.", "check_of_the_search": "Of 139 random reactions that were searched again, with 2.5 times the effort and other random starts, 0 of 263 species and 2 of 32 saddles came out over 4 kJ/mol lower. The largest fall in a barrier was 41 kJ/mol (13%). The reaction enthalpies moved by a mean of 0.1 kJ/mol (0.04%). That leaves out 1 whose repeat hadn't ended.", "products_less_reactants": {"enthalpy_at_298_K_kJ_per_mol": {"ωB97M-V": 295.6, "PBE0-D3(BJ)": 297.6, "r²SCAN-D4": 284.8, "ωB97M(2)": 305.4, "CCSD(T)": 299.3}, "agreement": "The 5 values agree on its sign. They span 21 kJ/mol, or 7% of ωB97M-V's.", "its_parts_kJ_per_mol": {"ωB97M-V electronic energy": 317.5, "spin–orbit shift": -10.5, "PBE0-D3(BJ) zero-point energy": -15.3, "heating to 298 K": 3.8}, "PBE0-D3(BJ)_entropy_at_298_K_J_per_mol_K": 161, "ωB97M-V_Gibbs_energy_at_1_bar_kJ_per_mol": {"298 K": 248, "500 K": 215, "700 K": 182}, "D3(BJ)_dispersion's_part_of_PBE0's_value_kJ_per_mol": 8.6}, "the_broken_bond_in_PBE0-D3(BJ)": {"ligand": "vinyl", "distances_Å": {"Se–C": 1.883}, "bond_order": 1.05, "relaxed_force_constant_N_per_m": 280, "ligand's_intrinsic_charge_e": -0.13, "ligand's_Bader_charge_e": -0.14, "electronic_energy_to_part_the_unrelaxed_fragments_kJ_per_mol": 331, "their_relaxation_afterwards_kJ_per_mol": {"the rest": -1, "the ligand": -11}}, "ceilings_on_the_rate": {"method": "A rough ceiling, as no path was searched: the equilibrium constant, times the rate at which the two products would rejoin if every collision of hard spheres 5 Å across did so, and at most kT/h. A barrier to rejoining, a change of spin or the need to line up makes the real rate lower, perhaps by powers of ten. It's the forward rate alone, in the high-pressure limit, so a small molecule at a reactor's pressure can be far slower, and a surface far faster. The rates aren't checked against measurements, and an error of 10 kJ/mol changes one 8-fold at 300 °C. The methods share their entropies, whose error can be tenfold too, and isn't in the spread.", "200 °C": {"log10_of_the_rate_per_s": {"ωB97M-V": -14.3, "PBE0-D3(BJ)": -14.5, "r²SCAN-D4": -13.1, "ωB97M(2)": -15.4, "CCSD(T)": -14.7}, "spread_across_methods_in_powers_of_ten": 2.3, "in_ωB97M-V": {"set_by": "the products' parting", "ΔH_kJ_per_mol": 295, "log10_of_the_prefactor_of_exp(−ΔH/RT)_per_s": 18.3}}, "300 °C": {"log10_of_the_rate_per_s": {"ωB97M-V": -8.6, "PBE0-D3(BJ)": -8.8, "r²SCAN-D4": -7.6, "ωB97M(2)": -9.5, "CCSD(T)": -9.0}, "spread_across_methods_in_powers_of_ten": 1.9, "in_ωB97M-V": {"set_by": "the products' parting", "ΔH_kJ_per_mol": 295, "log10_of_the_prefactor_of_exp(−ΔH/RT)_per_s": 18.3}}, "400 °C": {"log10_of_the_rate_per_s": {"ωB97M-V": -4.7, "PBE0-D3(BJ)": -4.8, "r²SCAN-D4": -3.8, "ωB97M(2)": -5.4, "CCSD(T)": -5.0}, "spread_across_methods_in_powers_of_ten": 1.6, "in_ωB97M-V": {"set_by": "the products' parting", "ΔH_kJ_per_mol": 295, "log10_of_the_prefactor_of_exp(−ΔH/RT)_per_s": 18.2}}}, "species": [{"species": "Se(vinyl)Cl", "name": "chloro(vinyl)selenium", "formula": "C2H3ClSe", "spin": "singlet", "starts_relaxed": {"by the learned potential": 32, "by DFT, until clearly higher": 4}, "in_PBE0-D3(BJ)": {"bonds_to_the_centre": [{"ligand": "vinyl", "count": 1, "distances_Å": {"Se–C": 1.883}, "bond_order": 1.05, "relaxed_force_constant_N_per_m": 280, "ligand's_intrinsic_charge_e": -0.13}, {"ligand": "Cl", "count": 1, "distances_Å": {"Se–Cl": 2.151}, "bond_order": 0.94, "relaxed_force_constant_N_per_m": 266, "ligand's_intrinsic_charge_e": -0.21}], "angles_degrees": {"C–Se–Cl": [100]}, "centre's_charge_e": {"intrinsic": 0.34, "Bader": 0.49}, "dipole_moment_D": 1.62, "highest_filled_level_eV": -6.51, "orbital_gap_eV": 4.37, "zero_point_energy_kJ_per_mol": 114.2, "entropy_at_298_K_J_per_mol_K": 318, "strongest_harmonic_infrared_bands_[cm⁻¹,km/mol]": [[431, 16], [566, 22], [920, 34], [964, 20], [1664, 47]], "atoms_Å": "Se 0.000 0.000 0.000; C -0.432 2.224 1.804; C 0.385 1.327 1.280; H -1.476 2.285 1.525; H -0.061 2.929 2.538; H 1.434 1.259 1.556; Cl -2.091 0.378 -0.330"}}, {"species": "SeCl", "name": "selenium monochloride", "formula": "ClSe", "spin": "doublet", "⟨S²⟩_in_ωB97M-V": 0.753, "starts_relaxed": {"by the learned potential": 8, "by DFT, until clearly higher": 1}, "in_PBE0-D3(BJ)": {"bonds_to_the_centre": [{"ligand": "Cl", "count": 1, "distances_Å": {"Se–Cl": 2.117}, "bond_order": 1.16, "relaxed_force_constant_N_per_m": 298, "ligand's_intrinsic_charge_e": -0.13}], "centre's_charge_e": {"intrinsic": 0.13, "Bader": 0.3}, "centre's_intrinsic_spin_population": 0.89, "dipole_moment_D": 0.67, "highest_filled_level_eV": -6.81, "orbital_gap_eV": 2.36, "zero_point_energy_kJ_per_mol": 2.7, "entropy_at_298_K_J_per_mol_K": 245, "strongest_harmonic_infrared_bands_[cm⁻¹,km/mol]": [[455, 21]], "atoms_Å": "Se 0.000 0.000 0.000; Cl -0.009 -1.930 0.871"}}, {"species": "vinyl", "name": "vinyl radical", "formula": "C2H3", "smiles": "[CH]=C", "spin": "doublet", "⟨S²⟩_in_ωB97M-V": 0.762}], "run_times": ["search over shapes, conformers and spins, with the learned potential OrbMol-v2, 3 runs (2 to 7 atoms): 10 to 58 s each on 4 vCPUs (AMD EPYC, Intel Xeon).", "PBE0-D3(BJ) relaxations and vibrations, in the DFT code, 3 runs (2 to 7 atoms): 19 to 207 s each on 4 vCPUs (AMD EPYC).", "single points in four functionals, with PBE0's charges and bond orders, in the DFT code, 3 runs (2 to 7 atoms): 16 to 70 s each on 4 vCPUs (AMD EPYC).", "CCSD(T) in a triple-zeta basis, and MP2 in a quadruple-zeta one, in the DFT code (7 atoms): 21 s on 8 vCPUs (AMD EPYC).", "CCSD(T) in a triple-zeta basis, and MP2 in a quadruple-zeta one, in the DFT code, 2 runs (2 to 5 atoms): 8 to 16 s each on 4 vCPUs (AMD EPYC).", "PBE0-D3(BJ) single points of the two unrelaxed fragments, in the DFT code (2 atoms): 7 s on 4 vCPUs (AMD EPYC)."]}